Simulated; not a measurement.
{"series": "Ta_Mo in monolayer MoS₂", "what_changes": "the biaxial strain", "about": "These values are gathered from the members' own records, and the series may have further members that aren't given here. A pair of members is compared in the methods that have both. The methods disagree on it if two put it in opposite orders, each by more than any stated margin, and it's otherwise too close to tell if one is within that margin. Signs are counted likewise. A percentage is null where the mean size is within the margin. Agreement between methods doesn't show that they're right.", "quantities": [{"quantity": "the neutral defect's formation energy, with every element from its own phase, in eV", "methods_and_checks": ["Plane-wave DFT, of single defects or pairs in free-standing monolayers, in cells of 72 to 252 sites at Γ, with no spin–orbit coupling. Each charge's lowest shape and spin was searched for, and charged cells are corrected to a lone defect. HSE06, r²SCAN+rVV10 and rev-vdW-DF2 are relaxed on their own lattices. The screened hybrid, whose exact exchange follows the sheet's screening, is a single point on HSE06's structure. X_Y is X on a site of Y, v a vacancy, ad an adatom and i an interstitial. The levels missed their lab check, by about 15% of the gap against 12 that were measured on substrates, and ordered those no better than chance. HSE06's type of doping was right in 24 of 26 cases. No formation energy was checked against a measurement."], "members": [{"member": "-2%", "HSE06": -0.07, "r²SCAN+rVV10": -0.12, "rev-vdW-DF2": -0.04}, {"member": "0%", "HSE06": -0.32, "r²SCAN+rVV10": -0.35, "rev-vdW-DF2": -0.19}, {"member": "+2%", "HSE06": -0.63, "r²SCAN+rVV10": -0.68, "rev-vdW-DF2": -0.51}, {"member": "+4%", "HSE06": -0.96, "r²SCAN+rVV10": -1.0, "rev-vdW-DF2": -0.81}], "agreement": {"margin": 0.1, "all methods": {"on_each_member's_sign": {"agree": 3, "disagree": 0, "too_close_to_tell": 1}, "on_each_pair's_order": {"agree": 6, "disagree": 0}}, "r²SCAN+rVV10 against HSE06": {"on_each_member's_sign": {"agree": 3, "disagree": 0, "too_close_to_tell": 1}, "on_each_pair's_order": {"agree": 6, "disagree": 0}, "mean_difference": -0.0425, "mean_absolute_difference_as_percent_of_the_mean_size": 8.6, "mean_absolute_difference_in_changes_between_members_as_percent_of_their_mean_size": 2.3}, "rev-vdW-DF2 against HSE06": {"on_each_member's_sign": {"agree": 3, "disagree": 0, "too_close_to_tell": 1}, "on_each_pair's_order": {"agree": 6, "disagree": 0}, "mean_difference": 0.107, "mean_absolute_difference_as_percent_of_the_mean_size": 21.7, "mean_absolute_difference_in_changes_between_members_as_percent_of_their_mean_size": 12.4}}}, {"quantity": "the (+1/0) level, in eV above the middle of each method's own gap", "methods_and_checks": ["Plane-wave DFT, of single defects or pairs in free-standing monolayers, in cells of 72 to 252 sites at Γ, with no spin–orbit coupling. Each charge's lowest shape and spin was searched for, and charged cells are corrected to a lone defect. HSE06, r²SCAN+rVV10 and rev-vdW-DF2 are relaxed on their own lattices. The screened hybrid, whose exact exchange follows the sheet's screening, is a single point on HSE06's structure. X_Y is X on a site of Y, v a vacancy, ad an adatom and i an interstitial. The levels missed their lab check, by about 15% of the gap against 12 that were measured on substrates, and ordered those no better than chance. HSE06's type of doping was right in 24 of 26 cases. No formation energy was checked against a measurement."], "members": [{"member": "-2%", "note": "HSE06's gap is 2.50 eV. The defect overlaps its images, so this value depends on the cell's size. In r²SCAN+rVV10 it moves by -0.14 eV from Γ to the zone's boundary.", "HSE06": -1.48, "screened hybrid": -1.42, "r²SCAN+rVV10": -1.28}, {"member": "0%", "note": "HSE06's gap is 2.22 eV. At the charge +1, r²SCAN+rVV10 has another shape or spin than HSE06, and rev-vdW-DF2 starts from that.", "HSE06": -1.28, "screened hybrid": -1.24, "r²SCAN+rVV10": -1.17, "rev-vdW-DF2": -1.14}, {"member": "+2%", "note": "HSE06's gap is 1.75 eV.", "HSE06": -1.12, "screened hybrid": -1.08, "r²SCAN+rVV10": -0.92, "rev-vdW-DF2": -0.92}, {"member": "+4%", "note": "HSE06's gap is 1.29 eV. The defect overlaps its images, so this value depends on the cell's size.", "HSE06": -0.87, "screened hybrid": -0.84}], "agreement": {"margin": 0.1, "all methods": {"on_each_member's_sign": {"agree": 4, "disagree": 0}, "on_each_pair's_order": {"agree": 6, "disagree": 0}}, "screened hybrid against HSE06": {"on_each_member's_sign": {"agree": 4, "disagree": 0}, "on_each_pair's_order": {"agree": 6, "disagree": 0}, "mean_difference": 0.0425, "mean_absolute_difference_as_percent_of_the_mean_size": 3.6, "mean_absolute_difference_in_changes_between_members_as_percent_of_their_mean_size": 4.5}, "r²SCAN+rVV10 against HSE06": {"on_each_member's_sign": {"agree": 3, "disagree": 0}, "on_each_pair's_order": {"agree": 3, "disagree": 0}, "mean_difference": 0.17, "mean_absolute_difference_as_percent_of_the_mean_size": 13.1, "mean_absolute_difference_in_changes_between_members_as_percent_of_their_mean_size": 25.0}, "rev-vdW-DF2 against HSE06": {"on_each_member's_sign": {"agree": 2, "disagree": 0}, "on_each_pair's_order": {"agree": 1, "disagree": 0}, "mean_difference": 0.17, "mean_absolute_difference_as_percent_of_the_mean_size": 14.2, "mean_absolute_difference_in_changes_between_members_as_percent_of_their_mean_size": 37.5}}}, {"quantity": "the (0/-1) level, in eV above the middle of each method's own gap", "methods_and_checks": ["Plane-wave DFT, of single defects or pairs in free-standing monolayers, in cells of 72 to 252 sites at Γ, with no spin–orbit coupling. Each charge's lowest shape and spin was searched for, and charged cells are corrected to a lone defect. HSE06, r²SCAN+rVV10 and rev-vdW-DF2 are relaxed on their own lattices. The screened hybrid, whose exact exchange follows the sheet's screening, is a single point on HSE06's structure. X_Y is X on a site of Y, v a vacancy, ad an adatom and i an interstitial. The levels missed their lab check, by about 15% of the gap against 12 that were measured on substrates, and ordered those no better than chance. HSE06's type of doping was right in 24 of 26 cases. No formation energy was checked against a measurement."], "members": [{"member": "-2%", "note": "HSE06's gap is 2.50 eV.", "HSE06": -0.63, "screened hybrid": -0.58, "r²SCAN+rVV10": -0.51, "rev-vdW-DF2": -0.42}, {"member": "0%", "note": "HSE06's gap is 2.22 eV.", "HSE06": -0.44, "screened hybrid": -0.4, "r²SCAN+rVV10": -0.34, "rev-vdW-DF2": -0.37}, {"member": "+2%", "note": "HSE06's gap is 1.75 eV.", "HSE06": -0.27, "screened hybrid": -0.25, "r²SCAN+rVV10": -0.16, "rev-vdW-DF2": -0.18}, {"member": "+4%", "note": "HSE06's gap is 1.29 eV.", "HSE06": -0.11, "screened hybrid": -0.09, "r²SCAN+rVV10": 0.0, "rev-vdW-DF2": -0.02}], "agreement": {"margin": 0.1, "all methods": {"on_each_member's_sign": {"agree": 3, "disagree": 0, "too_close_to_tell": 1}, "on_each_pair's_order": {"agree": 5, "disagree": 0, "too_close_to_tell": 1}}, "screened hybrid against HSE06": {"on_each_member's_sign": {"agree": 3, "disagree": 0, "too_close_to_tell": 1}, "on_each_pair's_order": {"agree": 6, "disagree": 0}, "mean_difference": 0.0325, "mean_absolute_difference_as_percent_of_the_mean_size": 9.0, "mean_absolute_difference_in_changes_between_members_as_percent_of_their_mean_size": 6.4}, "r²SCAN+rVV10 against HSE06": {"on_each_member's_sign": {"agree": 3, "disagree": 0, "too_close_to_tell": 1}, "on_each_pair's_order": {"agree": 6, "disagree": 0}, "mean_difference": 0.11, "mean_absolute_difference_as_percent_of_the_mean_size": 30.3, "mean_absolute_difference_in_changes_between_members_as_percent_of_their_mean_size": 3.5}, "rev-vdW-DF2 against HSE06": {"on_each_member's_sign": {"agree": 3, "disagree": 0, "too_close_to_tell": 1}, "on_each_pair's_order": {"agree": 5, "disagree": 0, "too_close_to_tell": 1}, "mean_difference": 0.115, "mean_absolute_difference_as_percent_of_the_mean_size": 31.7, "mean_absolute_difference_in_changes_between_members_as_percent_of_their_mean_size": 24.3}}}]}